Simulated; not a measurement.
{"formula": "Zn3AsI2Cl", "space_group": "Pm", "property": "Bader charges", "method": {"name": "r²SCAN+rVV10, with Bader's analysis of the density", "program": "our DFT code", "known_error": "In our tests on over 100 crystals, our DFT code's and VASP's mean charges of an element differed by 0.01 e in the median, and by about 0.3 e at most, in perchlorates, where our DFT code's match a calculation with all the electrons."}, "notes": ["Sites are numbered by element in the order of the structure's list, and are given only where an element's atoms differ by 0.05 e or more.", "A Bader charge is not an oxidation state: in a salt it's usually smaller, and in an alloy it also counts how the atoms share the space.", "Our own script averages the atoms' charges, and gives any maximum of the density on a bond between two like atoms of a non-metal or metalloid to those atoms.", "The values leave out spin–orbit coupling.", "The remaining notes are on the crystal's structure and ground state.", "The gap in r²SCAN+rVV10 is typically 20 to 30% too narrow, by our tests."], "structure": {"cell": {"a": 6.919, "b": 4.128, "c": 6.903, "beta": 89.83}, "sites": [["Zn", "1a", 0, 0, 0], ["Zn", "1a", 0.2763, 0, 0.5237], ["Zn", "1b", 0.4544, 0.5, 0.9561], ["As", "1a", 0.314, 0, 0.8635], ["I", "1a", 0.9335, 0, 0.3729], ["I", "1b", 0.4667, 0.5, 0.3601], ["Cl", "1b", 0.8115, 0.5, 0.903]], "relaxed_in": "r²SCAN+rVV10", "starting_structure": "a calculated one, made by putting other elements into a structure from the Materials Project or the Crystallography Open Database and relaxing it with the learned potential PET-OMat"}, "values": {"mean_charges_e": {"Zn": 0.75, "As": -0.75, "I": -0.42, "Cl": -0.66}, "charges_of_unlike_sites_e": {"Zn1": 0.84, "Zn2": 0.71, "Zn3": 0.71}, "mean_basin_volumes_Å3": {"Zn": 16.2, "As": 31.0, "I": 42.8, "Cl": 31.9}}, "ground_state": {"method": "r²SCAN+rVV10", "program": "our DFT code", "energy_above_hull_meV_per_atom": 29, "magnetic_order": "none"}, "run_times": {"this_property": ["Our DFT code, r²SCAN+rVV10 single point with Bader charges (7 atoms, 192 k-points): 60 s on 4 vCPUs (Intel Xeon)."]}}